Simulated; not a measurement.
{"formula": "ScZr3Ru4", "space_group": "R-3m", "property": "optical response and colour of a metal", "method": {"name": "r²SCAN", "program": "dft", "known_error": "In our tests on 21 metals, its reflectance near 633 nm missed the measured one by 4 percentage points in the median, but by 19 to 28 in copper, TiN and AuAl₂, and in an earlier test by 38 in VN."}, "notes": ["The spectrum is that of independent particles, without local fields or spin–orbit coupling. The free electrons' damping isn't calculated, but taken as 0.1 eV. The transitions between bands are smeared by 0.1 eV, and their lifetimes, which would smooth peaks and dips, are left out.", "A reflectance is a flat surface's at normal incidence, and the colour is that of its mirror reflection in daylight. They and ε are means over polarisations. The film is free-standing and has that mean ε, and the sunlight is AM1.5G. The sphere is far smaller than the wavelength, and a value for a range is a mean over photon energy. The dip is the lowest clear local minimum from 390 to 750 nm, and its place is only rough.", "The lowest plasmon is taken as the first energy at which ε₁ rises through zero with an ε₂ under 2, or under 5 if that zero is sharp. The strongest peak of energy loss can lie far higher. Over 8 eV ε₁ often grazes zero, so the plasmon can be many eV wide, and another zero could have counted. Its energy hasn't been tested against measurement."], "structure": {"cell": {"a": 4.591, "c": 22.471}, "sites": [["Sc", "3a", 0, 0, 0], ["Zr", "3b", 0, 0, 0.5], ["Zr", "6c", 0, 0, 0.2518], ["Ru", "6c", 0, 0, 0.1258], ["Ru", "6c", 0, 0, 0.3759]], "relaxed_in": "r²SCAN", "starting_structure": "a guess, made by putting other elements into another crystal's structure, and relaxing or resizing it with learned potentials"}, "values": {"unscreened_plasma_energy_of_free_electrons_eV": 5.15, "polarisation_of_plasmon_and_onset": "none, as they are those of the mean ε", "lowest_plasmon_eV": 11.56, "interband_onset_eV": null, "reflectance_percent": {"450 nm": 47, "550 nm": 48, "633 nm": 54, "650 nm": 55}, "permittivity_at_633_nm": {"ε1": 2.8, "ε2": 23}, "dip_in_reflectance": {"wavelength_nm": 460, "reflectance_percent": 47}, "interband_ε2": {"0.5 eV": 13, "0.75 eV": 18, "1 eV": 13, "1.25 eV": 21, "1.5 eV": 28, "2 eV": 21, "3 eV": 20, "5 eV": 13}, "colour_CIELAB": {"L*": 75, "a*": 3, "b*": 2, "C*": 4}, "sunlight_absorbed_by_an_opaque_piece_percent": 46, "daylight_through_a_10_nm_film_percent": 23, "width_of_hyperbolic_range_eV": 0.0, "absorption_of_a_small_sphere_in_water_um2_per_um3": {"400 to 700 nm": 10, "700 to 1350 nm": 4.4}, "mean_interband_ε2_from_800_to_2500_nm": 18}, "ground_state": {"method": "r²SCAN", "program": "dft", "energy_above_hull_meV_per_atom": 0, "magnetic_order": "none"}, "notes_on_the_results": {"notes": ["The free electrons' plasma energy is 5.15 eV (5.1 across c and 5.2 along c). The mean ε₁ first rises through zero at 0.94 eV, but with an ε₂ of 15 that is too damped to count as a plasmon. The lowest zero that is sharp, or has little loss, is the plasmon at 11.56 eV.", "Up to 8 eV, the mean ε₂ of the transitions between bands has local peaks of 19 at 0.7 eV, 31 at 1.6 eV and 25 at 3.7 eV. It is already over 1 at 0.3 eV, the lowest energy that is looked at, so no onset is given. A clear window, in which it stays under 1 just above the plasmon, is looked for only where the plasmon lies under 5 eV.", "Between 0.5 and 5 eV, a small sphere of it in water absorbs with its most prominent peak at 0.92 eV, where its cross-section for each volume is 6.4 μm² per μm³ and ε is −2.2 + 15i for the polarisation that absorbs most. By 5 eV that cross-section has risen further, to 39. The sphere's plasmon needs ε₁ near −3.5 and a small ε₂."]}, "run_times": {"this_property": ["r²SCAN single point with independent-particle optics (8 atoms, 500 k-points, 137 bands, k·p interpolation between the k-points): 1.9 min on 4 vCPUs (AMD EPYC)."]}}